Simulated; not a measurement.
{"formula": "C18H20Li2O12", "space_group": "P-1", "property": "relaxed structure and formation energy", "method": {"name": "r²SCAN+rVV10", "program": "dft", "known_error": "On molecular and organic crystals with hydrogen in our tests, none with a Hubbard U, it put 14 formation energies 0.1 eV per atom below their measured enthalpies, and made volumes 5% too small, on average. Its competing phases and elements may have used any of our builds. Put on one zero, their energies agreed within 0.13 meV per atom in nine of ten, but about one magnetic run in fifty ended in another state."}, "notes": ["The hull is built from a list of measured and predicted phases of these elements, in the same method. Most of those were relaxed by a learned potential and then loosely by DFT, which in a few left the potential's cell as it was.", "The formation energy leaves out zero-point energy, which matters with so much hydrogen.", "The cohesive energy is relative to free atoms, and not to free molecules.", "An organic compound can lie far above the hull and still keep, since its bonds change only over high barriers.", "The groups are judged by their atoms' distances, and leave out bonds to metals.", "A label such as H1 counts that element's sites, in the structure's order.", "The formation energy is relative to bcc Li, H₂ molecules, graphite and O₂ molecules.", "Our list of phases has no other structure of this formula, so none was compared."], "caution": "Some of these results are doubtful; see the notes after them.", "structure": {"cell": {"a": 7.457, "b": 7.758, "c": 9.139, "alpha": 62.14, "beta": 81.78, "gamma": 81.18}, "sites": [["Li", "2i", 0.1189, 0.2598, 0.1916], ["H", "2i", 0.0613, 0.2001, 0.9414], ["H", "2i", 0.1016, 0.0021, 0.0955], ["H", "2i", 0.2218, 0.5792, 0.1013], ["H", "2i", 0.2257, 0.5488, 0.9438], ["H", "2i", 0.3412, 0.8701, 0.947], ["H", "2i", 0.369, 0.8853, 0.6646], ["H", "2i", 0.4358, 0.0956, 0.8618], ["H", "2i", 0.4633, 0.1113, 0.5784], ["H", "2i", 0.4309, 0.1141, 0.1379], ["H", "2i", 0.5013, 0.4693, 0.7878], ["C", "2i", 0.0634, 0.7228, 0.4754], ["C", "2i", 0.1162, 0.1761, 0.5288], ["C", "2i", 0.1691, 0.6482, 0.6153], ["C", "2i", 0.168, 0.6827, 0.3492], ["C", "2i", 0.3497, 0.5625, 0.5727], ["C", "2i", 0.3484, 0.5807, 0.4135], ["C", "2i", 0.3746, 0.0152, 0.6804], ["C", "2i", 0.4334, 0.9643, 0.8474], ["C", "2i", 0.5009, 0.4817, 0.6644], ["O", "2i", 0.1057, 0.1422, 0.0508], ["O", "2i", 0.1256, 0.651, 0.7507], ["O", "2i", 0.1295, 0.7243, 0.2071], ["O", "2i", 0.1927, 0.1172, 0.6701], ["O", "2i", 0.1951, 0.1447, 0.4139], ["O", "2i", 0.2523, 0.4819, 0.0601]], "relaxed_in": "r²SCAN+rVV10", "before_relaxation": {"source": "a measured one from the Crystallography Open Database", "space_group": "P-1", "cell": {"a": 7.539, "b": 8.062, "c": 9.216, "alpha": 64.97, "beta": 83.53, "gamma": 81.59}, "sites": [["Li", "2i", 0.1116, 0.2747, 0.1912], ["H", "2i", 0.064, 0.189, 0.966], ["H", "2i", 0.083, 0.029, 0.107], ["H", "2i", 0.223, 0.57, 0.095], ["H", "2i", 0.23, 0.53, 0.96], ["H", "2i", 0.338, 0.883, 0.918], ["H", "2i", 0.36, 0.918, 0.642], ["H", "2i", 0.421, 0.079, 0.863], ["H", "2i", 0.443, 0.112, 0.588], ["H", "2i", 0.459, 0.1, 0.153], ["H", "2i", 0.498, 0.455, 0.777], ["C", "2i", 0.0701, 0.7186, 0.4762], ["C", "2i", 0.1077, 0.1862, 0.5249], ["C", "2i", 0.1728, 0.6397, 0.6157], ["C", "2i", 0.1734, 0.6869, 0.3482], ["C", "2i", 0.3519, 0.5584, 0.5723], ["C", "2i", 0.352, 0.5846, 0.4123], ["C", "2i", 0.3634, 0.0238, 0.6725], ["C", "2i", 0.4223, 0.9643, 0.8384], ["C", "2i", 0.4994, 0.4733, 0.6647], ["O", "2i", 0.0936, 0.143, 0.0632], ["O", "2i", 0.1307, 0.6351, 0.7517], ["O", "2i", 0.1365, 0.732, 0.2076], ["O", "2i", 0.1826, 0.1198, 0.6664], ["O", "2i", 0.1869, 0.165, 0.4088], ["O", "2i", 0.2444, 0.4796, 0.0632]]}}, "values": {"formation_energy_eV_per_atom": -0.646, "energy_above_hull_meV_per_atom": 157, "cohesive_energy_eV_per_atom": 4.93, "band_gap_eV": 1.67, "gap_is_direct": false, "least_direct_gap_eV": 1.7, "density_g_per_cm3": 1.6, "volume_Å3_per_atom": 8.85, "magnetic_order": "none", "covalent_groups_of_non_metals_per_formula_unit": {"H2O": 4, "C18H12O8": 1}, "dimensions_of_bonding": 0, "is_polar": false, "nearest_neighbours_Å": {"H–O": 0.97, "H–C": 1.09, "C–O": 1.24, "C–C": 1.39, "Li–O": 1.91}, "neighbours": {"Li": "4 O (2 at 1.91, 1 at 1.93 and 1 at 1.94 Å) [LiO₄, with angles of 95 to 130°]", "H1, H2, H3 and H4": "1 O at 0.97 to 0.98 Å, facing 1 O at 1.79 to 1.94 Å (O–H···O 153 to 169°)", "H5, H6, H7, H8, H9 and H10": "1 C at 1.09 Å", "C1, C5 and C6": "3 C at 1.39 to 1.50 Å", "C2": "2 O at 1.24 and 1.33 Å and 1 C at 1.44 Å", "C3 and C4": "1 O at 1.24 to 1.25 Å and 2 C at 1.43 to 1.50 Å", "C7": "2 H at 1.09 Å (108° apart), 1 O at 1.45 Å and 1 C at 1.50 Å (O–C–C 107°)", "C8": "3 H at 1.09 Å and 1 C at 1.50 Å", "C9": "1 H at 1.09 Å and 2 C at 1.39 Å (C–C–C 115°)", "O1 and O6": "2 H at 0.97 to 0.98 Å (106° apart) and 1 Li at 1.91 Å", "O2 and O5": "1 C at 1.24 Å and 1 Li at 1.93 to 1.94 Å", "O3": "1 C at 1.25 Å", "O4": "2 C at 1.33 and 1.45 Å (116° apart)"}, "lowest_mixture_of_other_formulas": [{"formula": "H2O", "space_group": "R-3", "share_of_atoms": 0.519, "formation_energy_eV_per_atom": -1.067, "structure_is_from": "the Materials Project"}, {"formula": "C", "share_of_atoms": 0.317}, {"formula": "Li2CO3", "space_group": "C2/c", "share_of_atoms": 0.115, "formation_energy_eV_per_atom": -2.05, "structure_is_from": "the Materials Project"}, {"formula": "CH4", "space_group": "I-43m", "share_of_atoms": 0.048, "formation_energy_eV_per_atom": -0.258, "structure_is_from": "the Materials Project"}], "energy_above_that_mixture_meV_per_atom": 157}, "measured": ["Measured at 293 K: a = 7.539 Å, b = 8.062 Å, c = 9.216 Å, α = 64.97°, β = 83.53° and γ = 81.59° (Journal of the American Chemical Society, 2010; COD 4102392). The relaxed volume is 8.2% smaller. In the measured cell, the relaxed fractional coordinates put every atom but H within 0.16 Å of its measured place, and every H within 0.30 Å. A measured place of H is often rough, above all where it was found with X-rays, which hardly see H and put it too near the atom that it is bonded to."], "notes_on_the_results": {"notes": ["DFT reaches this structure both by itself and after a learned potential has taken the relaxation's first steps. No distortion of lower symmetry was looked for, except any that an order of spins or orbitals brings, so the crystal may be unstable against one.", "Its volume ends 8% smaller than in the measured structure from which it began. The calculation leaves out thermal and zero-point expansion.", "The strongest bonds, judged by their lengths, form separate Li₂H₂₀C₁₈O₁₂ groups, and the shortest contact between those is H–O at 1.79 Å. Between atoms other than H it is O–O at 2.74 Å.", "No moments survive from a start with parallel spins.", "The band gap is indirect, from the zone-boundary point k = (0.5, 0.5, 0.5) to Γ. The least direct gap lies at the zone-boundary point k = (0.5, 0.5, 0.5). Here k is in the reciprocal axes of the conventional cell.", "In our tests on crystals of molecules, so narrow a gap in r²SCAN+rVV10 was typically 25 to 40% narrower than HSE06's, which may itself be too narrow."]}, "run_times": {"relaxation_and_ground_state": ["The learned potential PET-MAD, first guess at the structure, which DFT may not use (52 atoms): 31 s on 4 vCPUs (AMD EPYC).", "r²SCAN+rVV10 single point, 2 runs (52 atoms, 3×3×3 k-mesh, spin-polarised): 11 to 15 s each on 16 vCPUs (AMD EPYC).", "r²SCAN+rVV10 relaxation, 5 runs (52 atoms): from 9 s (3×3×3 k-mesh, 2 steps) to 43 s (3×3×3 k-mesh, 19 steps) on 16 vCPUs (AMD EPYC), summing to 1.8 min.", "r²SCAN+rVV10 single point with band energies, 2 runs (52 atoms, 3×3×3 k-mesh): 14 s (bands at 30 k-points) and 21 s (bands at 106 k-points) on 16 vCPUs (AMD EPYC).", "Together these used 47 vCPU-minutes."]}}